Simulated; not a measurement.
{"formula": "CsPb2NpO6", "space_group": "R3", "property": "spin–orbit splittings at the band edges", "method": {"name": "r²SCAN with spin–orbit coupling", "program": "dft", "known_error": "In our tests on 11 semiconductors with no atom heavier than tellurium, r²SCAN's split-off energies were typically 5% under the measured ones (in Carrier and Wei, arXiv:cond-mat/0403409), while its gaps are usually too narrow, and its spin splittings have had only one test against measurement (Sakano et al., arXiv:1205.3005)."}, "notes": ["The bands, and so the gap, were made self-consistent with spin–orbit coupling, with no atom moved.", "Coordinates of k are in the reciprocal axes of the conventional cell.", "The remaining notes are on the crystal's structure and ground state.", "The ground state's two gaps alone don't show whether spin–orbit coupling has inverted the bands.", "Where empty 5f levels set the gap, that in r²SCAN can be far narrower than a hybrid functional's, and we haven't tested it against measurement.", "With spin–orbit coupling a gap in r²SCAN is usually too narrow, unless the bands are inverted, so it needn't be nearer the real one than the gap without."], "structure": {"cell": {"a": 6.145, "c": 18.671}, "sites": [["Cs", "3a", 0, 0, 0], ["Pb", "3a", 0, 0, 0.2183], ["Pb", "3a", 0, 0, 0.7674], ["Np", "3a", 0, 0, 0.5575], ["O", "9b", 0.0195, 0.4533, 0.1658], ["O", "9b", 0.1443, 0.7848, 0.2864]], "relaxed_in": "r²SCAN", "starting_structure": "a calculated one from the Alexandria database"}, "values": {"r²SCAN_gap_without_the_coupling_eV": 0.92, "r²SCAN_gap_with_the_coupling_eV": 0.64, "valence_top_at": "near k = (0.33, −0.33, 0.27)", "conduction_bottom_at": "near k = (0.56, −0.29, 1.1)", "valence_spin_splitting_meV": 180, "conduction_spin_splitting_meV": 45}, "ground_state": {"method": "r²SCAN", "program": "dft", "energy_above_hull_meV_per_atom": 119, "magnetic_order": "none"}, "notes_on_the_results": {"notes": ["Without the coupling, neither edge is a threefold level that lies clear of the other bands, so no split-off energy is given.", "Spins at the valence edge: the band's two branches lie 180 meV apart. The edge is a valley away from the k-points at which time reversal makes them meet, so it has no linear coefficient. Of such points the band comes nearest to the edge at the zone-boundary point k = (0, 0.5, 1), 96 meV lower, near which its branches part by 2αk, with α of 0.47 eV Å roughly along [2 3 0], 0.17 roughly along [3 0 −1], and next to nothing at right angles to both.", "Spins at the conduction edge: the band's two branches lie 45 meV apart. The edge is a valley away from the k-points at which time reversal makes them meet, so it has no linear coefficient. Of such points the band comes nearest to the edge at the zone-boundary point k = (0, 0.5, 1), 21 meV higher, near which its branches part by 2αk, with α of 0.15 eV Å roughly along [1 1 0], 0.09 roughly along [2 −1 1], and next to nothing at right angles to both."]}, "run_times": {"this_property": ["r²SCAN+SOC single point with band energies (10 atoms, 81 k-points, with a search for the band edges over many further k-points): 3.1 min on 16 vCPUs (Intel Xeon)."]}}